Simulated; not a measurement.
{"fragment": "AlH(dmap)", "formula": "AlC5H13NO", "abbreviations": {"dmap": "1-dimethylamino-2-propoxide, C5H12NO"}, "face": "η₂-CuAl(001)", "about": "Part of a network of reactions for the thermal atomic layer deposition of CuAl on itself. The slab was cut from the crystal at rev-vdW-DF2's lattice (a = 12.064, b = 4.085, c = 6.914 Å), and is 11.3 Å thick, with its lowest 70% of atoms held and Al and Cu outermost. That cell is monoclinic, with β = 124.9°. In rev-vdW-DF2 it had the lowest surface energy of 43 endings of 6 low-index faces that aren't polar, each in its smallest cell, at chemical potentials midway between those of the film's equilibria with its two neighbouring solids. In rev-vdW-DF2's tests of this slab with Cl, CO and an adatom, a finer k-mesh than the energies' moved an energy of adsorption by up to 0.02 eV (1.6%), a wider cell (where the site was the same) by 0.01 eV (1.1%), and more held layers by 0.05 eV (3.6%), where the percentages are of those energies' mean size. The film is taken to be this form of the crystal, though it may grow in another, or be amorphous.", "method": "Plane-wave PAW DFT. rev-vdW-DF2 made the structures and vibrations, from starts that learned potentials proposed, and r²SCAN+rVV10, optB88-vdW and RPBE are single points on those structures. optB88-vdW is close kin to rev-vdW-DF2, so their agreement shows little, and RPBE has no dispersion, so it binds large fragments too weakly. A star marks what is adsorbed. Each fragment is alone in its cell on a clean face, where a film that grows is crowded and rough. Energies are electronic, with no zero-point energy unless they say so. The slab is Al60Cu55, with its lowest 80 atoms held, in a cell of 1.23 nm² by 30 Å, with a dipole correction. Its k-mesh is 2×2 shifted for structures and 3×3 shifted for energies, which are extrapolated from a Gaussian smearing of 0.2 eV. Each energy had a search for lower electronic states. rev-vdW-DF2's also tested for a magnet, and the other methods have spin only where it found one. Free molecules and solids were relaxed in rev-vdW-DF2 too, in cells and meshes of their own, and each method has one cutoff for them and the slab. Atoms count as bonded within 1.22 times the sum of their covalent radii plus 0.1 Å, and hollows of different stacking aren't told apart. Wavenumbers are with the slab held still, so by the reduced mass the stretch of a bond to one of its atoms is too low, by up to about half where that atom is much the lighter.", "search": "The learned potential PET-MAD relaxed 112 starts, which were made by docking it at random sites. It then tried 96 changes to the lowest. Another learned potential relaxed 144 more starts. DFT relaxed 5 of the proposed structures.", "known_errors": ["Against 9 binding energies of H, O and small molecules on Ru, Rh and Ir, derived from measurements, the mean absolute error was 0.33 eV (29% of the mean size) in rev-vdW-DF2, 0.49 (43%) in r²SCAN+rVV10, 0.33 (29%) in optB88-vdW and 0.29 (25%) in RPBE. In rev-vdW-DF2, all of them were too strong. RPBE's error is mostly that of NH₃ and two alkanes, which it binds too weakly or not at all. In rev-vdW-DF2, 7 differences between them of over 0.2 eV (0.61 on average) were 25% off, and 100% had the right sign. So rev-vdW-DF2 missed our pass mark (0.2 eV and 25%, with differences under 50% off and 85% right in sign). Trends between faces are barely tested. No measured case had a halogen, a precursor or a large ligand, or was on Mo or a compound.", "In all 26 whole reactions that were checked against tabulated enthalpies (of metal halides, carbonyls and RuO₄), all four methods put the way from the gaseous precursor to the film too far uphill, by a mean 1.6 to 1.9 eV a molecule (47% to 57% of the mean size). Their spread doesn't show this error, and how it's shared among the steps is unknown.", "A random 75 early fragments were searched again, about three times as hard and from another seed. In rev-vdW-DF2 that found a state over 0.1 eV lower (3% of a mean formation energy) in 6 of them, by at most 0.8 eV. The larger ones among them had had about 50 to 65 starts on PET-MAD, where later ones have 112."], "first_starts_that_became_something_else_on_PET-MAD": {"Al(dmap)* + H*": 1}, "formation_energy_eV": {"reaction": "Al(solid) + 5 CH4(g) + H2O(g) + NH3(g) → AlH(dmap)* + 6 H2(g)", "rev-vdW-DF2": 1.52, "r²SCAN+rVV10": 1.9, "optB88-vdW": 1.19, "RPBE": 4.02, "range": "2.83 eV, 131% of their mean size (0.71 eV without RPBE)", "signs": "agree"}, "in_rev-vdW-DF2": {"bonded": "Al to 3 Al and 2 Cu; O to 1 Al; H to 1 Al", "bonds_to_the_slab_Å": {"Al1–Al(s)": [2.54, 2.69, 2.85], "Al1–Cu(s)": [2.71, 2.85], "O8–Al(s)": [1.88], "H21–Al(s)": [1.73]}, "own_bonds_Å": {"C2–C6": 1.52, "Al1–O8": 1.91, "C6–O8": 1.43, "C6–C9": 1.53, "Al1–N12": 2.1, "C9–N12": 1.49, "N12–C13": 1.48, "N12–C17": 1.48, "Al1–H21": 1.81}, "bader_charge_e": "not given, as its basins were doubtful", "work_function_eV": {"clean": 4.09, "with_it": 2.64}, "d_band_centre_of_the_bonded_atoms_when_clean_eV": -3.68, "largest_move_of_a_slab_atom_Å": 0.25, "poses_and_their_eV_above_it_on_the_structures_mesh": [["Al to 3 Al and 2 Cu; O to 1 Al; H to 1 Al", 0.0], ["Al to 3 Al and 2 Cu; O to 1 Al; H to 1 Al", 0.07], ["Al to 3 Al and 2 Cu; O to 1 Al; H to 1 Al", 0.15], ["Al to 3 Al and 2 Cu; O to 1 Al; H to 1 Al", 0.18]], "structure_Å": "Al1 0.00 0.00 1.50; C2 3.44 -1.46 3.34; H3 4.25 -1.44 2.60; H4 2.95 -2.45 3.31; H5 3.88 -1.30 4.34; C6 2.42 -0.37 3.03; H7 2.94 0.61 2.99; O8 1.79 -0.60 1.76; C9 1.28 -0.34 4.04; H10 0.89 -1.37 4.14; H11 1.62 0.01 5.03; N12 0.17 0.51 3.53; C13 -1.09 0.20 4.25; H14 -1.89 0.82 3.83; H15 -1.35 -0.86 4.10; H16 -0.98 0.41 5.33; C17 0.49 1.95 3.69; H18 -0.33 2.54 3.26; H19 0.61 2.20 4.76; H20 1.40 2.20 3.13; H21 -1.40 1.14 1.58; Cu(s) 0.19 0.12 -1.20; Al(s) -1.25 1.88 0.03; Al(s) 2.42 -0.27 0.02; Cu(s) 1.28 2.02 -0.06; Al(s) -1.06 -1.94 0.25"}, "run_times": ["a search for a fragment's poses with the learned potential PET-MAD (136 atoms): 1,729 s on 16 vCPUs (Intel Xeon).", "relaxations with a learned potential, and not DFT (136 atoms): 28 s on one shared H100.", "rev-vdW-DF2 relaxation of a slab, 6 runs (115 to 136 atoms): 109 to 544 s each on 16 vCPUs (AMD EPYC, Intel Xeon).", "rev-vdW-DF2 single point on a slab, with a search for lower electronic states, 3 runs (115 to 136 atoms): 36 to 521 s each on 16 vCPUs (AMD EPYC).", "r²SCAN+rVV10 single point on a slab, with a search for lower electronic states, 2 runs (115 to 136 atoms): 228 to 350 s each on 16 vCPUs (AMD EPYC, Intel Xeon).", "optB88-vdW single point on a slab, with a search for lower electronic states, 2 runs (115 to 136 atoms): 135 to 201 s each on 16 vCPUs (Intel Xeon).", "RPBE single point on a slab, with a search for lower electronic states, 2 runs (115 to 136 atoms): 85 to 101 s each on 16 vCPUs (AMD EPYC).", "rev-vdW-DF2 force constants of an adsorbate by finite differences in the DFT code, 4 runs (136 atoms): 773 to 2,405 s each on 16 vCPUs (AMD EPYC, Intel Xeon)."]}